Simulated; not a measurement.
{"material": "amorphous SiO₂/largely crystalline HfO₂ with an oxide layer of Sr, at 3.6×10¹⁴ cations/cm²", "family": "thinner and thicker dipole layers between amorphous silica and largely crystalline hafnia", "design": {"dopant": "Sr", "codopant": null, "share": 50, "cations": 4}, "added_cations_1e14_per_cm2": {"Sr": 3.63}, "method": "Learned potentials made this structure. NEP89 quenched the two films, and PET-MAD relaxed them, and then, with every mass set to 25 u, melted the middle of the stack at 5000 K, held it at 3200 K for 4.5 ps, cooled it to 1400 K in 9 ps and then to 100 K, and relaxed it. r²SCAN at 500 eV (PAW, Γ point, dipole correction) then relaxed it for up to 12 steps, towards 0.12 eV/Å. Atoms tagged 0 stayed where the potentials put them, and those tagged 2 moved as one body. The undoped stacks' and crystalline oxides' values were calculated beforehand in the DFT code, with the same PAW files. A threshold shift is the vacuum step of a blank, which is the same stack with a layer of HfO₂, less this stack's. The blank's layer has as many cations as this one. What HSE06 adds to the blank is taken from a blank with eight. No cell was tested for whether bonds still join the silica to the hafnia.", "check_against_measurements": "At this dose the method failed its check. With La, Al and Y, mean shifts from the blank were 0.165 V off, where predicting no shift gives 0.166, though the three came out in the measured order. From the stack with no layer, which wasn't the check's zero, they were 0.05 V off. The measured values were interpolated or scaled from other doses, and the other elements and quantities are unchecked at this one. Measured with Sr alone, in other stacks: the most negative of five caps of unknown dose (Kirsch et al., Applied Physics Letters, 2008), whose shifts were 0.25 to 0.6 V in size (Sivasubramani et al., VLSI Symposium 2007).", "limits": "There is no silicon channel, gate metal or fixed charge, and the layer was put at the interface by hand. The potentials have no explicit long-range electrostatics. PET-MAD's energies favour large dipoles more than r²SCAN's do, so it probably exaggerates differences between layers. The slab's free faces can set its gap. The melt's height is fixed by an assumed volume for each oxide, which the added thickness mostly repeats.", "note": "This is one small glass. Its step scatters from glass to glass by 0.6 to 1.2 V, depending on the layer, so only the mean of many is a prediction. A state's shares are as the DFT code divides it among the atoms, and another division would give other shares.", "zero_of_the_shifts": "The blank only adds HfO₂ to HfO₂, which should shift nothing, yet its vacuum step lies 0.21 ± 0.05 V from that of the stack with no layer, for an unknown cause. So the zero of these shifts is unsure by about that much, and those from the blank were mostly more negative than the measured ones.", "threshold_shift_of_all_cells_V": {"mean": -0.639, "standard_error": 0.076, "cells": 128, "mean_from_the_stack_with_no_layer": -0.425}, "r2SCAN": {"vacuum_step_hafnia_less_silica_eV": -0.683, "slab_gap_eV": 4.476, "highest_filled_state_shares": {"O": 0.95, "Si": 0.0, "Hf": 0.05, "Sr": 0.0}, "lowest_empty_state_shares": {"O": 0.39, "Si": 0.0, "Hf": 0.6, "Sr": 0.0}, "threshold_shift_V": -0.589, "largest_force_left_eV_per_angstrom": 0.071, "dopants": {"Sr": {"effective_coordination_number": 4.77, "oxygen_bond_angstrom": 2.541, "share_of_its_oxygens_on_Si": 0.67, "share_of_its_oxygens_on_Hf": 0.53}}, "Si_O_Si_bridges": 44, "oxygens_on_one_Si": 8, "O_O_bonds": 0}, "structure_from_the_learned_potentials": {"cell_angstrom": [10.5, 10.5, 28.0], "elements": "O Si O O O Si Si Si Si O O Si O O O O Si O O O O O O Si O Si O O O O O Si O O O O Si O O Si O O Si O Si Si O O O Si Si Si Si O Si Si O Si O O O Si Si O O O O O O O O O O Hf O O O Hf Hf Hf O O O Hf O O O O Hf Hf Hf Hf O Hf Hf O O O O O Hf Hf O O O Hf Hf Hf O O O O O O O Hf O O O O O O O Hf O O Hf Hf Hf O O Hf O O O O Hf O O O O O O Hf Sr O Sr O O Sr Sr O", "tags": "10011101111111000001100011010111011110101011100001010001110100000111000122221112212121111111212211222121222122221112111221121212211122112211221211111111", "positions_angstrom": [[5.262, 9.293, 12.286], [4.524, 10.298, 5.885], [1.972, 4.996, 6.431], [2.688, 8.785, 11.926], [2.312, 5.018, 10.917], [10.249, 8.532, 14.614], [3.104, 3.962, 7.001], [2.127, 4.611, 12.471], [5.714, 8.172, 11.157], [0.998, 8.796, 10.038], [0.81, 5.237, 13.179], [2.024, 9.746, 10.826], [1.823, 1.345, 18.501], [7.522, 2.779, 10.278], [4.598, 0.019, 7.523], [3.506, 0.895, 5.222], [0.924, 6.164, 6.896], [7.426, 4.479, 6.278], [9.435, 8.549, 8.595], [4.228, 3.145, 10.697], [7.325, 7.868, 11.267], [1.912, 10.171, 6.827], [0.801, 6.593, 8.466], [9.848, 1.529, 6.229], [3.479, 10.391, 13.819], [9.898, 5.966, 13.434], [3.828, 8.836, 5.661], [9.922, 2.264, 11.237], [4.62, 3.964, 6.334], [3.949, 7.582, 13.863], [3.516, 5.042, 13.226], [0.034, 7.677, 9.386], [3.237, 8.404, 8.18], [7.646, 1.228, 12.257], [10.483, 4.001, 17.038], [8.721, 5.603, 12.342], [3.8, 9.02, 13.109], [7.57, 10.186, 7.478], [1.09, 8.124, 15.443], [2.565, 8.672, 6.705], [3.203, 10.406, 9.878], [9.697, 3.078, 6.636], [8.455, 1.562, 10.905], [4.99, 6.786, 11.661], [8.214, 6.508, 11.082], [2.15, 1.126, 6.105], [9.974, 0.565, 7.542], [9.91, 5.659, 6.512], [6.497, 2.114, 6.865], [3.024, 3.853, 9.95], [7.138, 0.727, 6.295], [1.048, 2.154, 11.22], [8.919, 4.444, 6.984], [8.658, 4.427, 8.603], [4.135, 9.626, 8.808], [7.338, 4.169, 9.48], [5.308, 8.857, 9.713], [4.646, 6.249, 13.201], [6.092, 4.233, 8.48], [10.151, 10.071, 14.249], [2.488, 2.455, 7.001], [8.942, 10.105, 8.361], [6.124, 3.7, 6.937], [1.508, 7.546, 6.222], [8.492, 1.073, 5.45], [7.187, 5.458, 10.424], [8.668, 0.342, 9.819], [9.638, 6.848, 10.428], [3.309, 4.565, 8.466], [6.03, 0.002, 5.349], [0.724, 1.404, 5.372], [1.728, 2.759, 9.882], [3.579, 2.787, 20.96], [5.329, 3.904, 21.241], [0.082, 5.314, 20.759], [5.322, 5.275, 22.71], [10.248, 7.129, 17.995], [6.961, 0.571, 18.639], [6.895, 5.315, 18.627], [7.082, 1.321, 22.351], [7.08, 0.064, 20.769], [0.045, 9.748, 17.149], [1.828, 0.025, 22.723], [5.007, 2.288, 16.447], [7.076, 8.038, 20.952], [5.429, 9.418, 19.099], [5.088, 1.381, 18.597], [8.812, 8.132, 15.442], [8.874, 8.533, 17.507], [3.469, 0.196, 18.47], [0.285, 5.181, 18.519], [3.604, 4.92, 18.454], [3.567, 5.315, 20.76], [8.712, 3.072, 16.921], [8.833, 3.903, 21.244], [8.826, 5.278, 22.711], [1.863, 4.088, 19.179], [5.416, 4.084, 19.146], [8.834, 0.025, 22.721], [5.33, 0.026, 22.724], [5.327, 9.156, 21.251], [1.598, 8.11, 17.389], [3.576, 0.063, 20.767], [9.021, 1.577, 18.374], [0.082, 2.788, 20.962], [3.573, 6.566, 22.345], [1.83, 3.905, 21.248], [0.139, 0.451, 18.768], [0.081, 0.066, 20.763], [0.075, 8.04, 20.955], [5.333, 2.468, 22.771], [1.822, 7.718, 22.774], [8.747, 4.445, 19.003], [5.059, 6.442, 18.216], [3.593, 0.918, 16.536], [3.581, 1.318, 22.351], [5.676, 2.186, 14.565], [6.018, 7.868, 15.561], [8.89, 2.325, 15.164], [1.832, 2.468, 22.778], [5.327, 7.716, 22.773], [7.449, 7.063, 17.626], [3.518, 8.865, 17.249], [7.074, 6.568, 22.34], [3.968, 3.919, 16.826], [7.072, 5.314, 20.755], [5.443, 8.239, 17.408], [8.827, 9.156, 21.247], [0.081, 1.317, 22.351], [1.769, 2.961, 12.511], [1.747, 9.3, 19.108], [7.326, 6.408, 15.476], [7.083, 2.789, 20.957], [8.823, 7.718, 22.772], [7.121, 9.737, 17.134], [2.129, 6.249, 17.869], [1.825, 9.156, 21.248], [3.575, 8.039, 20.961], [6.916, 1.997, 17.133], [7.243, 4.677, 16.648], [1.826, 5.276, 22.722], [8.831, 2.468, 22.778], [8.797, 9.559, 19.195], [0.075, 6.57, 22.345], [7.545, 3.531, 13.549], [6.029, 5.729, 13.944], [4.847, 1.501, 12.306], [10.144, 7.554, 13.313], [1.359, 0.571, 11.482], [1.602, 0.793, 15.024], [7.777, 0.234, 14.614], [9.049, 5.513, 14.735]]}, "structure_after_r2SCAN": {"cell_angstrom": [10.5, 10.5, 28.0], "elements": "O Si O O O Si Si Si Si O O Si O O O O Si O O O O O O Si O Si O O O O O Si O O O O Si O O Si O O Si O Si Si O O O Si Si Si Si O Si Si O Si O O O Si Si O O O O O O O O O O Hf O O O Hf Hf Hf O O O Hf O O O O Hf Hf Hf Hf O Hf Hf O O O O O Hf Hf O O O Hf Hf Hf O O O O O O O Hf O O O O O O O Hf O O Hf Hf Hf O O Hf O O O O Hf O O O O O O Hf Sr O Sr O O Sr Sr O", "tags": "10011101111111000001100011010111011110101011100001010001110100000111000122221112212121111111212211222121222122221112111221121212211122112211221211111111", "positions_angstrom": [[5.274, 9.358, 12.228], [4.524, 10.298, 5.885], [1.972, 4.996, 6.431], [2.672, 8.911, 11.95], [2.322, 5.111, 10.908], [10.316, 8.974, 14.417], [3.104, 3.962, 7.001], [2.118, 4.749, 12.47], [5.702, 8.217, 11.125], [1.0, 8.834, 10.039], [0.832, 5.444, 13.174], [2.011, 9.825, 10.814], [1.881, 1.988, 18.374], [7.488, 2.724, 10.187], [4.598, 0.019, 7.523], [3.506, 0.895, 5.222], [0.924, 6.164, 6.896], [7.426, 4.479, 6.278], [9.435, 8.549, 8.595], [4.225, 3.225, 10.717], [7.308, 7.891, 11.162], [1.912, 10.171, 6.827], [0.801, 6.593, 8.466], [9.848, 1.529, 6.229], [3.582, 10.572, 13.754], [9.984, 6.284, 13.46], [3.828, 8.836, 5.661], [9.902, 2.337, 11.178], [4.62, 3.964, 6.334], [3.923, 7.73, 13.858], [3.511, 5.175, 13.229], [0.054, 7.699, 9.382], [3.237, 8.404, 8.18], [7.644, 1.311, 12.234], [10.539, 4.627, 16.9], [8.761, 5.859, 12.433], [3.826, 9.162, 13.088], [7.57, 10.186, 7.478], [1.172, 8.702, 15.283], [2.565, 8.672, 6.705], [3.199, 10.433, 9.847], [9.697, 3.078, 6.636], [8.46, 1.578, 10.88], [4.951, 6.857, 11.636], [8.233, 6.556, 11.069], [2.15, 1.126, 6.105], [9.974, 0.565, 7.542], [9.91, 5.659, 6.512], [6.497, 2.114, 6.865], [3.022, 3.923, 9.966], [7.138, 0.727, 6.295], [1.027, 2.254, 11.205], [8.919, 4.444, 6.984], [8.658, 4.427, 8.603], [4.135, 9.626, 8.808], [7.342, 4.153, 9.476], [5.319, 8.872, 9.671], [4.621, 6.402, 13.207], [6.092, 4.233, 8.48], [10.201, 10.484, 13.948], [2.488, 2.455, 7.001], [8.942, 10.105, 8.361], [6.124, 3.7, 6.937], [1.508, 7.546, 6.222], [8.492, 1.073, 5.45], [7.264, 5.368, 10.534], [8.687, 0.336, 9.824], [9.653, 6.841, 10.392], [3.309, 4.565, 8.466], [6.03, 0.002, 5.349], [0.724, 1.404, 5.372], [1.718, 2.857, 9.878], [3.646, 3.491, 20.802], [5.396, 4.608, 21.083], [0.15, 6.018, 20.601], [5.39, 5.979, 22.552], [10.339, 7.77, 17.874], [7.036, 1.181, 18.456], [6.963, 5.946, 18.501], [7.149, 2.025, 22.193], [7.147, 0.768, 20.611], [0.096, 10.373, 16.951], [1.895, 0.729, 22.565], [5.056, 2.875, 16.296], [7.144, 8.742, 20.794], [5.506, 10.067, 18.923], [5.147, 2.01, 18.381], [8.895, 8.653, 15.285], [8.957, 9.129, 17.348], [3.519, 0.834, 18.296], [0.355, 5.813, 18.366], [3.678, 5.561, 18.274], [3.635, 6.019, 20.602], [8.78, 3.688, 16.749], [8.9, 4.607, 21.086], [8.893, 5.982, 22.553], [1.943, 4.753, 19.02], [5.475, 4.73, 18.998], [8.902, 0.729, 22.563], [5.397, 0.73, 22.566], [5.394, 9.86, 21.093], [1.678, 8.725, 17.231], [3.643, 0.767, 20.609], [9.087, 2.209, 18.205], [0.149, 3.492, 20.804], [3.64, 7.27, 22.187], [1.897, 4.609, 21.09], [0.209, 1.077, 18.593], [0.148, 0.769, 20.605], [0.143, 8.743, 20.797], [5.4, 3.172, 22.613], [1.889, 8.422, 22.616], [8.823, 5.09, 18.871], [5.135, 7.085, 18.077], [3.592, 1.554, 16.363], [3.648, 2.022, 22.193], [5.703, 2.604, 14.414], [6.085, 8.398, 15.39], [8.962, 2.881, 15.015], [1.899, 3.172, 22.62], [5.394, 8.419, 22.615], [7.532, 7.65, 17.459], [3.591, 9.486, 17.087], [7.142, 7.272, 22.182], [4.075, 4.553, 16.659], [7.139, 6.018, 20.597], [5.513, 8.856, 17.235], [8.895, 9.86, 21.089], [0.149, 2.021, 22.193], [1.693, 3.1, 12.51], [1.799, 9.949, 18.934], [7.368, 6.908, 15.371], [7.151, 3.493, 20.799], [8.89, 8.422, 22.614], [7.198, 10.312, 16.964], [2.205, 6.874, 17.669], [1.892, 9.86, 21.09], [3.642, 8.743, 20.803], [6.996, 2.555, 16.926], [7.257, 5.223, 16.563], [1.893, 5.98, 22.564], [8.898, 3.172, 22.62], [8.862, 10.194, 19.019], [0.142, 7.274, 22.187], [7.499, 3.886, 13.388], [6.044, 6.019, 13.938], [4.995, 1.581, 12.256], [10.278, 7.854, 13.222], [1.366, 0.676, 11.437], [1.681, 1.162, 14.77], [7.899, 0.7, 14.622], [9.142, 5.996, 14.801]]}, "run_times": ["melt and quench of 2 cells with the learned potential PET-MAD, 64 runs (152 atoms): 2,214 to 6,472 s each on 4 vCPUs (AMD EPYC, Intel Xeon).", "r²SCAN relaxation, 128 runs (152 atoms): 79 to 532 s each on 16 vCPUs (AMD EPYC, Intel Xeon).", "HSE06 single point, 4 runs (152 atoms): 392 to 471 s each on 16 vCPUs (AMD EPYC)."]}